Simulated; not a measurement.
{"formula": "CaV3O7", "space_group": "Pnma", "property": "shifts of the vibrations at Γ with pressure", "method": {"name": "harmonic modes at Γ, from force constants by displacements in r²SCAN+U, in cells with 2% less and more volume, with the shape and atoms relaxed, in the same magnetic order", "program": "The DFT code, with our own scripts for the modes and their slopes", "known_error": "We haven't tested a magnet's slopes against measurement, but in 14 insulators without moments, half of 62 measured slopes, all under 10 cm⁻¹ per GPa, were met within 0.4."}, "notes": ["A Grüneisen parameter is −d ln ν/d ln V, and a slope is that times the frequency over the bulk modulus, both at zero pressure and 0 K.", "In our tests, two codes' Grüneisen parameters differed by up to 0.15 for lines above 170 cm⁻¹, and mostly by up to 0.4 for those from 90 to 150, and none under 90 was compared. For a line near 90 cm⁻¹ that pressure softens fast, they were −5.9 and −4.4.", "Polar modes are taken at their transverse frequencies.", "The remaining notes are on the crystal's structure and ground state.", "r²SCAN+U can choose the wrong magnetic order, or give one to a crystal that really has none.", "A U can give moments to a compound with one d electron that really has none, as it does the metal SrVO₃, and VO₂, whose ions really pair."], "caution": "The crystal's structure or ground state is in some doubt; see the notes after the results.", "structure": {"cell": {"a": 10.517, "b": 10.344, "c": 5.275}, "sites": [["Ca", "4c", 0.0818, 0.25, 0.1933], ["V", "4c", 0.2893, 0.25, 0.7026], ["V", "8d", 0.1865, 0.5214, 0.7113], ["O", "4c", 0.4433, 0.25, 0.6872], ["O", "8d", 0.0401, 0.5683, 0.7298], ["O", "8d", 0.22, 0.1198, 0.4698], ["O", "8d", 0.226, 0.12, 0.9454]], "relaxed_in": "r²SCAN+U (U = 1 eV on V)", "starting_structure": "a measured one from the Crystallography Open Database"}, "values": {"highest_mode_slope_cm-1_per_GPa": 0.5, "highest_mode_gruneisen_parameter": 0.02, "least_gruneisen_parameter_of_modes_from_50_cm-1": -1.1, "modes": [{"frequency_cm-1": 60, "symmetry": "Ag", "allowed_in": "Raman", "gruneisen_parameter": 2.7, "slope_cm-1_per_GPa": 3.8, "kinetic_energy_and_motion": "V 56%, O 34%"}, {"frequency_cm-1": 73, "symmetry": "B3g", "allowed_in": "Raman", "gruneisen_parameter": 0.7, "slope_cm-1_per_GPa": 1.1, "kinetic_energy_and_motion": "V 50%, O 36%"}, {"frequency_cm-1": 89, "symmetry": "Au", "allowed_in": "neither Raman nor infrared", "gruneisen_parameter": 0.9, "slope_cm-1_per_GPa": 2.0, "kinetic_energy_and_motion": "O 62%, V 38%"}, {"frequency_cm-1": 92, "symmetry": "B3g", "allowed_in": "Raman", "gruneisen_parameter": 2.0, "slope_cm-1_per_GPa": 4.5, "kinetic_energy_and_motion": "V 60%, O 39%"}, {"frequency_cm-1": 98, "symmetry": "B1g", "allowed_in": "Raman", "gruneisen_parameter": 4.6, "slope_cm-1_per_GPa": 10.7, "kinetic_energy_and_motion": "O 64%, V 33%"}, {"frequency_cm-1": 100, "symmetry": "B2u", "allowed_in": "infrared", "gruneisen_parameter": 0.4, "slope_cm-1_per_GPa": 1.0, "kinetic_energy_and_motion": "O 50%, V 50%"}, {"frequency_cm-1": 108, "symmetry": "B2g", "allowed_in": "Raman", "gruneisen_parameter": 0.1, "slope_cm-1_per_GPa": 0.4, "kinetic_energy_and_motion": "V 50%, O 47%"}, {"frequency_cm-1": 112, "symmetry": "B1u", "allowed_in": "infrared", "gruneisen_parameter": 0.2, "slope_cm-1_per_GPa": 0.7, "kinetic_energy_and_motion": "O 57%, V 34%"}, {"frequency_cm-1": 116, "symmetry": "Ag", "allowed_in": "Raman", "gruneisen_parameter": 1.0, "slope_cm-1_per_GPa": 2.6, "kinetic_energy_and_motion": "V 46%, O 41%"}, {"frequency_cm-1": 117, "symmetry": "B2g", "allowed_in": "Raman", "gruneisen_parameter": -0.1, "slope_cm-1_per_GPa": -0.4, "kinetic_energy_and_motion": "O 38%, Ca 35%, V 28%"}, {"frequency_cm-1": 137, "symmetry": "Au", "allowed_in": "neither Raman nor infrared", "gruneisen_parameter": 0.8, "slope_cm-1_per_GPa": 2.5, "kinetic_energy_and_motion": "O 58%, Ca 28%"}, {"frequency_cm-1": 137, "symmetry": "B1g", "allowed_in": "Raman", "gruneisen_parameter": -0.1, "slope_cm-1_per_GPa": -0.3, "kinetic_energy_and_motion": "O 51%, V 36%"}, {"frequency_cm-1": 139, "symmetry": "B3u", "allowed_in": "infrared", "gruneisen_parameter": -1.1, "slope_cm-1_per_GPa": -3.8, "kinetic_energy_and_motion": "O 37%, Ca 35%, V 27%"}, {"frequency_cm-1": 153, "symmetry": "B3u", "allowed_in": "infrared", "gruneisen_parameter": 0.3, "slope_cm-1_per_GPa": 1.2, "kinetic_energy_and_motion": "O 70%, Ca 22%"}, {"frequency_cm-1": 157, "symmetry": "Ag", "allowed_in": "Raman", "gruneisen_parameter": 1.4, "slope_cm-1_per_GPa": 5.0, "kinetic_energy_and_motion": "O 52%, Ca 35%"}, {"frequency_cm-1": 158, "symmetry": "B2g", "allowed_in": "Raman", "gruneisen_parameter": 0.5, "slope_cm-1_per_GPa": 1.9, "kinetic_energy_and_motion": "V 40%, O 38%, Ca 23%"}, {"frequency_cm-1": 159, "symmetry": "B1u", "allowed_in": "infrared", "gruneisen_parameter": -0.3, "slope_cm-1_per_GPa": -1.1, "kinetic_energy_and_motion": "O 64%, V 25%"}, {"frequency_cm-1": 167, "symmetry": "B3g", "allowed_in": "Raman", "gruneisen_parameter": 1.4, "slope_cm-1_per_GPa": 5.4, "kinetic_energy_and_motion": "O 66%, Ca 31%"}, {"frequency_cm-1": 169, "symmetry": "B2u", "allowed_in": "infrared", "gruneisen_parameter": -0.5, "slope_cm-1_per_GPa": -2.0, "kinetic_energy_and_motion": "O 94%"}, {"frequency_cm-1": 170, "symmetry": "Au", "allowed_in": "neither Raman nor infrared", "gruneisen_parameter": 0.9, "slope_cm-1_per_GPa": 3.6, "kinetic_energy_and_motion": "O 73%, V 21%"}, {"frequency_cm-1": 183, "symmetry": "B1g", "allowed_in": "Raman", "gruneisen_parameter": 1.31, "slope_cm-1_per_GPa": 5.7, "kinetic_energy_and_motion": "O 79%"}, {"frequency_cm-1": 185, "symmetry": "Ag", "allowed_in": "Raman", "gruneisen_parameter": 0.6, "slope_cm-1_per_GPa": 2.6, "kinetic_energy_and_motion": "O 51%, Ca 38%"}, {"frequency_cm-1": 185, "symmetry": "B3u", "allowed_in": "infrared", "gruneisen_parameter": 0.88, "slope_cm-1_per_GPa": 3.8, "kinetic_energy_and_motion": "O 56%, V 26%, Ca 18%"}, {"frequency_cm-1": 187, "symmetry": "Au", "allowed_in": "neither Raman nor infrared", "gruneisen_parameter": 0.49, "slope_cm-1_per_GPa": 2.2, "kinetic_energy_and_motion": "V 47%, O 35%, Ca 18%"}, {"frequency_cm-1": 188, "symmetry": "B1u", "allowed_in": "infrared", "gruneisen_parameter": 0.27, "slope_cm-1_per_GPa": 1.2, "kinetic_energy_and_motion": "Ca 43%, O 29%, V 28%"}, {"frequency_cm-1": 190, "symmetry": "Ag", "allowed_in": "Raman", "gruneisen_parameter": 0.48, "slope_cm-1_per_GPa": 2.1, "kinetic_energy_and_motion": "Ca 56%, O 31%"}, {"frequency_cm-1": 191, "symmetry": "B2g", "allowed_in": "Raman", "gruneisen_parameter": 0.07, "slope_cm-1_per_GPa": 0.3, "kinetic_energy_and_motion": "Ca 46%, O 33%, V 21%"}, {"frequency_cm-1": 194, "symmetry": "B2u", "allowed_in": "infrared", "gruneisen_parameter": 0.86, "slope_cm-1_per_GPa": 4.0, "kinetic_energy_and_motion": "O 61%, Ca 23%, V 16%"}, {"frequency_cm-1": 194, "symmetry": "B3u", "allowed_in": "infrared", "gruneisen_parameter": 0.38, "slope_cm-1_per_GPa": 1.8, "kinetic_energy_and_motion": "O 45%, Ca 42%"}, {"frequency_cm-1": 204, "symmetry": "B1u", "allowed_in": "infrared", "gruneisen_parameter": 0.53, "slope_cm-1_per_GPa": 2.6, "kinetic_energy_and_motion": "O 66%, V 20%"}, {"frequency_cm-1": 204, "symmetry": "B2g", "allowed_in": "Raman", "gruneisen_parameter": 1.19, "slope_cm-1_per_GPa": 5.8, "kinetic_energy_and_motion": "Ca 45%, O 32%, V 23%"}, {"frequency_cm-1": 208, "symmetry": "B3g", "allowed_in": "Raman", "gruneisen_parameter": 1.26, "slope_cm-1_per_GPa": 6.2, "kinetic_energy_and_motion": "O 82%, V 17%"}, {"frequency_cm-1": 209, "symmetry": "B2u", "allowed_in": "infrared", "gruneisen_parameter": 1.04, "slope_cm-1_per_GPa": 5.2, "kinetic_energy_and_motion": "O 68%, Ca 19%"}, {"frequency_cm-1": 210, "symmetry": "B1g", "allowed_in": "Raman", "gruneisen_parameter": 0.69, "slope_cm-1_per_GPa": 3.4, "kinetic_energy_and_motion": "V 54%, O 23%, Ca 23%"}, {"frequency_cm-1": 221, "symmetry": "Ag", "allowed_in": "Raman", "gruneisen_parameter": 0.31, "slope_cm-1_per_GPa": 1.6, "kinetic_energy_and_motion": "V 57%, O 40%"}, {"frequency_cm-1": 221, "symmetry": "B3u", "allowed_in": "infrared", "gruneisen_parameter": 0.08, "slope_cm-1_per_GPa": 0.4, "kinetic_energy_and_motion": "V 35%, O 33%, Ca 32%"}, {"frequency_cm-1": 222, "symmetry": "B1u", "allowed_in": "infrared", "gruneisen_parameter": -0.66, "slope_cm-1_per_GPa": -3.5, "kinetic_energy_and_motion": "O 61%, V 24%"}, {"frequency_cm-1": 222, "symmetry": "Au", "allowed_in": "neither Raman nor infrared", "gruneisen_parameter": -0.23, "slope_cm-1_per_GPa": -1.2, "kinetic_energy_and_motion": "O 77%, V 23%"}, {"frequency_cm-1": 230, "symmetry": "B3g", "allowed_in": "Raman", "gruneisen_parameter": 1.47, "slope_cm-1_per_GPa": 8.0, "kinetic_energy_and_motion": "O 78%"}, {"frequency_cm-1": 232, "symmetry": "Ag", "allowed_in": "Raman", "gruneisen_parameter": 0.4, "slope_cm-1_per_GPa": 2.2, "kinetic_energy_and_motion": "O 76%, Ca 15%"}, {"frequency_cm-1": 233, "symmetry": "B2g", "allowed_in": "Raman", "gruneisen_parameter": 1.06, "slope_cm-1_per_GPa": 5.9, "kinetic_energy_and_motion": "O 63%, V 25%"}, {"frequency_cm-1": 235, "symmetry": "B1u", "allowed_in": "infrared", "gruneisen_parameter": 0.28, "slope_cm-1_per_GPa": 1.5, "kinetic_energy_and_motion": "Ca 51%, V 33%, O 16%"}, {"frequency_cm-1": 237, "symmetry": "B1g", "allowed_in": "Raman", "gruneisen_parameter": 1.03, "slope_cm-1_per_GPa": 5.8, "kinetic_energy_and_motion": "O 81%"}, {"frequency_cm-1": 269, "symmetry": "B3u", "allowed_in": "infrared", "gruneisen_parameter": 0.56, "slope_cm-1_per_GPa": 3.6, "kinetic_energy_and_motion": "V 57%, O 34%"}, {"frequency_cm-1": 269, "symmetry": "B2g", "allowed_in": "Raman", "gruneisen_parameter": 0.36, "slope_cm-1_per_GPa": 2.3, "kinetic_energy_and_motion": "O 78%, V 18%"}, {"frequency_cm-1": 277, "symmetry": "Au", "allowed_in": "neither Raman nor infrared", "gruneisen_parameter": 0.85, "slope_cm-1_per_GPa": 5.6, "kinetic_energy_and_motion": "V 35%, Ca 35%, O 30%"}, {"frequency_cm-1": 280, "symmetry": "B3u", "allowed_in": "infrared", "gruneisen_parameter": -0.05, "slope_cm-1_per_GPa": -0.3, "kinetic_energy_and_motion": "O 70%, V 25%"}, {"frequency_cm-1": 284, "symmetry": "B1g", "allowed_in": "Raman", "gruneisen_parameter": 0.82, "slope_cm-1_per_GPa": 5.5, "kinetic_energy_and_motion": "V 38%, O 32%, Ca 30%"}, {"frequency_cm-1": 289, "symmetry": "B2u", "allowed_in": "infrared", "gruneisen_parameter": 1.87, "slope_cm-1_per_GPa": 12.8, "kinetic_energy_and_motion": "O 57%, Ca 38%"}, {"frequency_cm-1": 293, "symmetry": "B2g", "allowed_in": "Raman", "gruneisen_parameter": 0.73, "slope_cm-1_per_GPa": 5.0, "kinetic_energy_and_motion": "V 46%, O 29%, Ca 24%"}, {"frequency_cm-1": 295, "symmetry": "Ag", "allowed_in": "Raman", "gruneisen_parameter": 0.47, "slope_cm-1_per_GPa": 3.3, "kinetic_energy_and_motion": "V 49%, O 26%, Ca 25%"}, {"frequency_cm-1": 297, "symmetry": "B1u", "allowed_in": "infrared", "gruneisen_parameter": 0.27, "slope_cm-1_per_GPa": 1.9, "kinetic_energy_and_motion": "Ca 34%, V 34%, O 32%"}, {"frequency_cm-1": 297, "symmetry": "B3u", "allowed_in": "infrared", "gruneisen_parameter": 1.01, "slope_cm-1_per_GPa": 7.1, "kinetic_energy_and_motion": "O 57%, V 21%, Ca 21%"}, {"frequency_cm-1": 302, "symmetry": "B2g", "allowed_in": "Raman", "gruneisen_parameter": 0.64, "slope_cm-1_per_GPa": 4.6, "kinetic_energy_and_motion": "O 77%, V 23%"}, {"frequency_cm-1": 303, "symmetry": "B3g", "allowed_in": "Raman", "gruneisen_parameter": 0.77, "slope_cm-1_per_GPa": 5.5, "kinetic_energy_and_motion": "O 71%, V 17%"}, {"frequency_cm-1": 311, "symmetry": "B2u", "allowed_in": "infrared", "gruneisen_parameter": 0.39, "slope_cm-1_per_GPa": 2.9, "kinetic_energy_and_motion": "O 79%, V 18%"}, {"frequency_cm-1": 314, "symmetry": "B3g", "allowed_in": "Raman", "gruneisen_parameter": 1.2, "slope_cm-1_per_GPa": 8.9, "kinetic_energy_and_motion": "O 70%, Ca 25%"}, {"frequency_cm-1": 325, "symmetry": "B3u", "allowed_in": "infrared", "gruneisen_parameter": 0.38, "slope_cm-1_per_GPa": 2.9, "kinetic_energy_and_motion": "O 51%, V 48%"}, {"frequency_cm-1": 328, "symmetry": "B2g", "allowed_in": "Raman", "gruneisen_parameter": 0.4, "slope_cm-1_per_GPa": 3.1, "kinetic_energy_and_motion": "O 58%, V 37%"}, {"frequency_cm-1": 329, "symmetry": "B1u", "allowed_in": "infrared", "gruneisen_parameter": -0.24, "slope_cm-1_per_GPa": -1.9, "kinetic_energy_and_motion": "O 78%, V 18%"}, {"frequency_cm-1": 331, "symmetry": "B1g", "allowed_in": "Raman", "gruneisen_parameter": 0.52, "slope_cm-1_per_GPa": 4.1, "kinetic_energy_and_motion": "O 71%, V 21%"}, {"frequency_cm-1": 332, "symmetry": "Au", "allowed_in": "neither Raman nor infrared", "gruneisen_parameter": 0.57, "slope_cm-1_per_GPa": 4.5, "kinetic_energy_and_motion": "O 57%, V 38%"}, {"frequency_cm-1": 333, "symmetry": "B1u", "allowed_in": "infrared", "gruneisen_parameter": 0.31, "slope_cm-1_per_GPa": 2.5, "kinetic_energy_and_motion": "V 73%, O 26%"}, {"frequency_cm-1": 333, "symmetry": "Au", "allowed_in": "neither Raman nor infrared", "gruneisen_parameter": 0.38, "slope_cm-1_per_GPa": 3.0, "kinetic_energy_and_motion": "O 74%, V 24%"}, {"frequency_cm-1": 334, "symmetry": "Ag", "allowed_in": "Raman", "gruneisen_parameter": 0.4, "slope_cm-1_per_GPa": 3.2, "kinetic_energy_and_motion": "V 55%, O 43%"}, {"frequency_cm-1": 341, "symmetry": "B1g", "allowed_in": "Raman", "gruneisen_parameter": 0.62, "slope_cm-1_per_GPa": 5.0, "kinetic_energy_and_motion": "V 55%, O 41%"}, {"frequency_cm-1": 347, "symmetry": "Au", "allowed_in": "neither Raman nor infrared", "gruneisen_parameter": 0.75, "slope_cm-1_per_GPa": 6.2, "kinetic_energy_and_motion": "O 67%, V 27%"}, {"frequency_cm-1": 348, "symmetry": "B1g", "allowed_in": "Raman", "gruneisen_parameter": 0.53, "slope_cm-1_per_GPa": 4.3, "kinetic_energy_and_motion": "O 92%"}, {"frequency_cm-1": 351, "symmetry": "Ag", "allowed_in": "Raman", "gruneisen_parameter": 0.18, "slope_cm-1_per_GPa": 1.5, "kinetic_energy_and_motion": "O 65%, V 33%"}, {"frequency_cm-1": 387, "symmetry": "B1u", "allowed_in": "infrared", "gruneisen_parameter": 0.48, "slope_cm-1_per_GPa": 4.4, "kinetic_energy_and_motion": "V 54%, O 45%"}, {"frequency_cm-1": 387, "symmetry": "Ag", "allowed_in": "Raman", "gruneisen_parameter": 0.47, "slope_cm-1_per_GPa": 4.3, "kinetic_energy_and_motion": "O 54%, V 46%"}, {"frequency_cm-1": 390, "symmetry": "B3g", "allowed_in": "Raman", "gruneisen_parameter": 0.25, "slope_cm-1_per_GPa": 2.3, "kinetic_energy_and_motion": "V 51%, O 49%"}, {"frequency_cm-1": 396, "symmetry": "B2u", "allowed_in": "infrared", "gruneisen_parameter": 0.38, "slope_cm-1_per_GPa": 3.6, "kinetic_energy_and_motion": "V 49%, O 48%"}, {"frequency_cm-1": 397, "symmetry": "Au", "allowed_in": "neither Raman nor infrared", "gruneisen_parameter": 0.04, "slope_cm-1_per_GPa": 0.3, "kinetic_energy_and_motion": "V 50%, O 49%"}, {"frequency_cm-1": 402, "symmetry": "B2u", "allowed_in": "infrared", "gruneisen_parameter": 0.09, "slope_cm-1_per_GPa": 0.9, "kinetic_energy_and_motion": "O 51%, V 49%"}, {"frequency_cm-1": 406, "symmetry": "B1g", "allowed_in": "Raman", "gruneisen_parameter": 0.12, "slope_cm-1_per_GPa": 1.1, "kinetic_energy_and_motion": "O 58%, V 42%"}, {"frequency_cm-1": 408, "symmetry": "B3g", "allowed_in": "Raman", "gruneisen_parameter": 0.12, "slope_cm-1_per_GPa": 1.1, "kinetic_energy_and_motion": "O 57%, V 43%"}, {"frequency_cm-1": 429, "symmetry": "B3u", "allowed_in": "infrared", "gruneisen_parameter": 0.18, "slope_cm-1_per_GPa": 1.8, "kinetic_energy_and_motion": "O 64%, V 35%"}, {"frequency_cm-1": 431, "symmetry": "Au", "allowed_in": "neither Raman nor infrared", "gruneisen_parameter": 0.5, "slope_cm-1_per_GPa": 5.1, "kinetic_energy_and_motion": "O 91%"}, {"frequency_cm-1": 432, "symmetry": "B2g", "allowed_in": "Raman", "gruneisen_parameter": 0.2, "slope_cm-1_per_GPa": 2.1, "kinetic_energy_and_motion": "O 67%, V 32%"}, {"frequency_cm-1": 432, "symmetry": "Ag", "allowed_in": "Raman", "gruneisen_parameter": 0.14, "slope_cm-1_per_GPa": 1.4, "kinetic_energy_and_motion": "O 83%, V 17%"}, {"frequency_cm-1": 434, "symmetry": "B1g", "allowed_in": "Raman", "gruneisen_parameter": 0.48, "slope_cm-1_per_GPa": 5.0, "kinetic_energy_and_motion": "O 89%"}, {"frequency_cm-1": 442, "symmetry": "B2u", "allowed_in": "infrared", "gruneisen_parameter": 0.43, "slope_cm-1_per_GPa": 4.5, "kinetic_energy_and_motion": "O 86%"}, {"frequency_cm-1": 442, "symmetry": "B3g", "allowed_in": "Raman", "gruneisen_parameter": 0.44, "slope_cm-1_per_GPa": 4.6, "kinetic_energy_and_motion": "O 85%, V 15%"}, {"frequency_cm-1": 446, "symmetry": "B1u", "allowed_in": "infrared", "gruneisen_parameter": 0.17, "slope_cm-1_per_GPa": 1.8, "kinetic_energy_and_motion": "O 86%"}, {"frequency_cm-1": 478, "symmetry": "B2u", "allowed_in": "infrared", "gruneisen_parameter": 0.13, "slope_cm-1_per_GPa": 1.5, "kinetic_energy_and_motion": "O 58%, V 42%"}, {"frequency_cm-1": 481, "symmetry": "B3g", "allowed_in": "Raman", "gruneisen_parameter": 0.1, "slope_cm-1_per_GPa": 1.1, "kinetic_energy_and_motion": "O 57%, V 41%"}, {"frequency_cm-1": 492, "symmetry": "B1u", "allowed_in": "infrared", "gruneisen_parameter": 0.53, "slope_cm-1_per_GPa": 6.2, "kinetic_energy_and_motion": "O 94%"}, {"frequency_cm-1": 493, "symmetry": "Ag", "allowed_in": "Raman", "gruneisen_parameter": 0.52, "slope_cm-1_per_GPa": 6.1, "kinetic_energy_and_motion": "O 94%"}, {"frequency_cm-1": 499, "symmetry": "B2g", "allowed_in": "Raman", "gruneisen_parameter": 0.08, "slope_cm-1_per_GPa": 1.0, "kinetic_energy_and_motion": "O 81%, V 19%"}, {"frequency_cm-1": 503, "symmetry": "B3u", "allowed_in": "infrared", "gruneisen_parameter": 0.08, "slope_cm-1_per_GPa": 0.9, "kinetic_energy_and_motion": "O 76%, V 24%"}, {"frequency_cm-1": 515, "symmetry": "Au", "allowed_in": "neither Raman nor infrared", "gruneisen_parameter": 0.69, "slope_cm-1_per_GPa": 8.4, "kinetic_energy_and_motion": "O 73%, V 27%"}, {"frequency_cm-1": 515, "symmetry": "B1g", "allowed_in": "Raman", "gruneisen_parameter": 0.69, "slope_cm-1_per_GPa": 8.4, "kinetic_energy_and_motion": "O 73%, V 27%"}, {"frequency_cm-1": 516, "symmetry": "B3u", "allowed_in": "infrared", "gruneisen_parameter": 0.33, "slope_cm-1_per_GPa": 4.0, "kinetic_energy_and_motion": "O 60%, V 40%"}, {"frequency_cm-1": 516, "symmetry": "B2g", "allowed_in": "Raman", "gruneisen_parameter": 0.36, "slope_cm-1_per_GPa": 4.5, "kinetic_energy_and_motion": "O 57%, V 43%"}, {"frequency_cm-1": 540, "symmetry": "B2u", "allowed_in": "infrared", "gruneisen_parameter": 0.64, "slope_cm-1_per_GPa": 8.1, "kinetic_energy_and_motion": "O 81%, V 19%"}, {"frequency_cm-1": 540, "symmetry": "B3g", "allowed_in": "Raman", "gruneisen_parameter": 0.63, "slope_cm-1_per_GPa": 8.1, "kinetic_energy_and_motion": "O 80%, V 20%"}, {"frequency_cm-1": 546, "symmetry": "B1u", "allowed_in": "infrared", "gruneisen_parameter": 0.68, "slope_cm-1_per_GPa": 8.7, "kinetic_energy_and_motion": "O 70%, V 30%"}, {"frequency_cm-1": 546, "symmetry": "Ag", "allowed_in": "Raman", "gruneisen_parameter": 0.68, "slope_cm-1_per_GPa": 8.8, "kinetic_energy_and_motion": "O 70%, V 30%"}, {"frequency_cm-1": 552, "symmetry": "Au", "allowed_in": "neither Raman nor infrared", "gruneisen_parameter": 0.4, "slope_cm-1_per_GPa": 5.2, "kinetic_energy_and_motion": "O 91%"}, {"frequency_cm-1": 554, "symmetry": "B3g", "allowed_in": "Raman", "gruneisen_parameter": 0.47, "slope_cm-1_per_GPa": 6.2, "kinetic_energy_and_motion": "O 62%, V 38%"}, {"frequency_cm-1": 555, "symmetry": "B2u", "allowed_in": "infrared", "gruneisen_parameter": 0.47, "slope_cm-1_per_GPa": 6.2, "kinetic_energy_and_motion": "O 60%, V 40%"}, {"frequency_cm-1": 559, "symmetry": "B1g", "allowed_in": "Raman", "gruneisen_parameter": 0.5, "slope_cm-1_per_GPa": 6.6, "kinetic_energy_and_motion": "O 91%"}, {"frequency_cm-1": 583, "symmetry": "Ag", "allowed_in": "Raman", "gruneisen_parameter": 0.43, "slope_cm-1_per_GPa": 6.0, "kinetic_energy_and_motion": "O 94%"}, {"frequency_cm-1": 587, "symmetry": "B1u", "allowed_in": "infrared", "gruneisen_parameter": 0.41, "slope_cm-1_per_GPa": 5.7, "kinetic_energy_and_motion": "O 94%"}, {"frequency_cm-1": 589, "symmetry": "B3u", "allowed_in": "infrared", "gruneisen_parameter": 0.62, "slope_cm-1_per_GPa": 8.6, "kinetic_energy_and_motion": "O 89%"}, {"frequency_cm-1": 589, "symmetry": "B2g", "allowed_in": "Raman", "gruneisen_parameter": 0.62, "slope_cm-1_per_GPa": 8.7, "kinetic_energy_and_motion": "O 89%"}, {"frequency_cm-1": 653, "symmetry": "Au", "allowed_in": "neither Raman nor infrared", "gruneisen_parameter": 0.44, "slope_cm-1_per_GPa": 6.9, "kinetic_energy_and_motion": "O 85%"}, {"frequency_cm-1": 656, "symmetry": "B2g", "allowed_in": "Raman", "gruneisen_parameter": 0.26, "slope_cm-1_per_GPa": 4.1, "kinetic_energy_and_motion": "O 83%, V 16%"}, {"frequency_cm-1": 658, "symmetry": "B2u", "allowed_in": "infrared", "gruneisen_parameter": 0.49, "slope_cm-1_per_GPa": 7.6, "kinetic_energy_and_motion": "O 93%"}, {"frequency_cm-1": 663, "symmetry": "B3u", "allowed_in": "infrared", "gruneisen_parameter": 0.3, "slope_cm-1_per_GPa": 4.7, "kinetic_energy_and_motion": "O 89%"}, {"frequency_cm-1": 665, "symmetry": "B3g", "allowed_in": "Raman", "gruneisen_parameter": 0.49, "slope_cm-1_per_GPa": 7.8, "kinetic_energy_and_motion": "O 93%"}, {"frequency_cm-1": 688, "symmetry": "B1u", "allowed_in": "infrared", "gruneisen_parameter": 0.54, "slope_cm-1_per_GPa": 8.9, "kinetic_energy_and_motion": "O 94%"}, {"frequency_cm-1": 689, "symmetry": "B2g", "allowed_in": "Raman", "gruneisen_parameter": 0.45, "slope_cm-1_per_GPa": 7.3, "kinetic_energy_and_motion": "O 84%, V 16%"}, {"frequency_cm-1": 696, "symmetry": "Ag", "allowed_in": "Raman", "gruneisen_parameter": 0.61, "slope_cm-1_per_GPa": 10.1, "kinetic_energy_and_motion": "O 95%"}, {"frequency_cm-1": 702, "symmetry": "B1g", "allowed_in": "Raman", "gruneisen_parameter": 0.65, "slope_cm-1_per_GPa": 10.9, "kinetic_energy_and_motion": "O 81%, V 17%"}, {"frequency_cm-1": 713, "symmetry": "B3u", "allowed_in": "infrared", "gruneisen_parameter": 0.65, "slope_cm-1_per_GPa": 10.9, "kinetic_energy_and_motion": "O 81%, V 19%"}, {"frequency_cm-1": 947, "symmetry": "Ag", "allowed_in": "Raman", "gruneisen_parameter": -0.09, "slope_cm-1_per_GPa": -2.0, "kinetic_energy_and_motion": "O 76%, V 24%; stretches V–O"}, {"frequency_cm-1": 957, "symmetry": "B3u", "allowed_in": "infrared", "gruneisen_parameter": -0.12, "slope_cm-1_per_GPa": -2.6, "kinetic_energy_and_motion": "O 76%, V 24%; stretches V–O"}, {"frequency_cm-1": 959, "symmetry": "B1u", "allowed_in": "infrared", "gruneisen_parameter": 0.01, "slope_cm-1_per_GPa": 0.3, "kinetic_energy_and_motion": "O 75%, V 25%; stretches V–O"}, {"frequency_cm-1": 968, "symmetry": "B2u", "allowed_in": "infrared", "gruneisen_parameter": 0.03, "slope_cm-1_per_GPa": 0.6, "kinetic_energy_and_motion": "O 76%, V 24%; stretches V–O"}, {"frequency_cm-1": 968, "symmetry": "B2g", "allowed_in": "Raman", "gruneisen_parameter": 0.03, "slope_cm-1_per_GPa": 0.8, "kinetic_energy_and_motion": "O 76%, V 24%; stretches V–O"}, {"frequency_cm-1": 994, "symmetry": "B3g", "allowed_in": "Raman", "gruneisen_parameter": 0.13, "slope_cm-1_per_GPa": 3.0, "kinetic_energy_and_motion": "O 74%, V 26%; stretches V–O"}, {"frequency_cm-1": 995, "symmetry": "B3u", "allowed_in": "infrared", "gruneisen_parameter": -0.08, "slope_cm-1_per_GPa": -2.0, "kinetic_energy_and_motion": "O 76%, V 24%; stretches V–O"}, {"frequency_cm-1": 998, "symmetry": "B1g", "allowed_in": "Raman", "gruneisen_parameter": 0.04, "slope_cm-1_per_GPa": 0.9, "kinetic_energy_and_motion": "O 75%, V 25%; stretches V–O"}, {"frequency_cm-1": 1006, "symmetry": "Au", "allowed_in": "neither Raman nor infrared", "gruneisen_parameter": 0.11, "slope_cm-1_per_GPa": 2.7, "kinetic_energy_and_motion": "O 76%, V 24%; stretches V–O"}, {"frequency_cm-1": 1018, "symmetry": "Ag", "allowed_in": "Raman", "gruneisen_parameter": -0.05, "slope_cm-1_per_GPa": -1.1, "kinetic_energy_and_motion": "O 75%, V 25%; stretches V–O"}, {"frequency_cm-1": 1034, "symmetry": "B2g", "allowed_in": "Raman", "gruneisen_parameter": -0.03, "slope_cm-1_per_GPa": -0.7, "kinetic_energy_and_motion": "O 73%, V 27%; stretches V–O"}, {"frequency_cm-1": 1068, "symmetry": "B1u", "allowed_in": "infrared", "gruneisen_parameter": 0.02, "slope_cm-1_per_GPa": 0.5, "kinetic_energy_and_motion": "O 75%, V 24%; stretches V–O"}], "bulk_modulus_GPa": 42, "percent_change_of_axes_for_1_percent_of_volume": {"a": 0.86, "b": -0.02, "c": 0.16}}, "ground_state": {"method": "r²SCAN+U", "program": "dft", "energy_above_hull_meV_per_atom": 1, "magnetic_order": "antiferromagnetic", "kind_of_order_is_decided_in_this_method": false}, "notes_on_the_results": {"notes": ["A separate calculation of its harmonic spectrum, by frozen waves, found no imaginary mode at its own wavevectors.", "The remaining notes are on the crystal's structure and ground state.", "The magnetic order is undecided, since the lowest states are too close to rank with confidence."]}, "run_times": {"this_property": ["r²SCAN+U relaxation in a fixed cell, 6 runs (44 atoms, 72 k-points, spin-polarised): from 62 s (2 steps) to 4.0 min (6 steps) on 16 vCPUs (AMD EPYC), summing to 12 min.", "r²SCAN+U finite-difference Γ-point phonons with their ground state, 3 runs (44 atoms, 24 k-points, spin-polarised): 28 to 30 min each on 16 vCPUs (AMD EPYC), summing to 87 min.", "Together these used 26 vCPU-hours."]}}